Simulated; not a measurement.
{"formula": "Ti2VMo5", "space_group": "I4/mmm", "property": "Bader charges", "method": {"name": "r²SCAN, with Bader's analysis of the density", "program": "our DFT code", "known_error": "In our tests on over 100 crystals, our DFT code's and VASP's mean charges of an element differed by 0.01 e in the median, and by about 0.3 e at most, in perchlorates, where our DFT code's match a calculation with all the electrons."}, "notes": ["Sites are numbered by element in the order of the structure's list, and are given only where an element's atoms differ by 0.05 e or more.", "A Bader charge is not an oxidation state: in a salt it's usually smaller, and in an alloy it also counts how the atoms share the space.", "Our own script averages the atoms' charges, and gives any maximum of the density on a bond between two like atoms of a non-metal or metalloid to those atoms.", "Electrons between the atoms, as in an electride, count as an atom's unless the density has a maximum there."], "values": {"mean_charges_e": {"Ti": 1.12, "V": 0.62, "Mo": -0.57}, "charges_of_unlike_sites_e": {"Mo1": -0.26, "Mo2": -0.65}, "mean_basin_volumes_Å3": {"Ti": 10.0, "V": 11.4, "Mo": 18.1}}, "structure": {"cell": {"a": 6.252, "c": 6.244}, "sites": [["Ti", "4c", 0, 0.5, 0], ["V", "2a", 0, 0, 0], ["Mo", "2b", 0, 0, 0.5], ["Mo", "8f", 0.25, 0.25, 0.25]], "relaxed_in": "r²SCAN", "starting_structure": "a calculated one from the Alexandria database"}, "ground_state": {"method": "r²SCAN", "program": "our DFT code", "energy_above_hull_meV_per_atom": 69, "magnetic_order": "none"}, "run_times": {"this_property": ["Our DFT code, r²SCAN single point with Bader charges (8 atoms, 9×9×9 k-mesh): 21 s on 4 vCPUs (AMD EPYC)."]}}